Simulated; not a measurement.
{"film": "amorphous As₂Se₃", "guest": "Nb", "charge": "+1", "method": "Plane-wave PAW DFT in our DFT code, at Γ, in fixed periodic cells with one added atom of the guest. Many starts were proposed by a learned potential, and r²SCAN found every structure here, with a cutoff of 330 eV, coarse grids and a held total spin. Energies are single points at those structures, with a free spin and the program's search for lower electronic states, in r²SCAN, r²SCAN+rVV10 and PBEsol at 570 eV, and in HSE06 and DD-PBE0 at 510 eV. (The cutoffs are smooth, and the program's warnings quote their upper ends, 10% higher.) Another method may prefer another site, spin or path than r²SCAN's. DD-PBE0 is PBE0 with 1/ε∞ of exact exchange, here 0.13. A full shell with a wide gap was tested for a magnetic state only in r²SCAN. There is no spin–orbit coupling, and no thermal or zero-point term. A cell's highest filled and lowest empty Kohn–Sham levels are given where they lie at the guest, shifted for its images, which can put them outside the gap.", "cells": "The film is modelled by 6 periodic cells, with no surface, which were chosen from 10 for a low energy and a wide gap. First a learned NEP potential quenched them from the melt at a median rate of about 0.5 K/ps under 0.3 GPa, and the learned PET-MAD-S 1.6 annealed those. r²SCAN, in an earlier build of our DFT code, then aged each by keeping whichever of over 100 local disturbances lowered it, and r²SCAN+rVV10 relaxed it to zero stress. This record uses 2 of them.", "check_against_measurements": "r²SCAN's barriers of Ag⁺ and Au⁺ are 33% and 23% under tracers' 0.89 and 1.15 eV in bulk glass (Süptitz and Willert, phys. stat. sol. (a), 1975). In the method's main check, which it missed, singly charged ions' barriers in SiO₂ and As₂Se₃ were about a quarter too low.", "known_errors": "Cells' barriers scatter by a median 21% of their mean. A missed chain leaves a barrier too high, and a missed site too low. Searched twice as hard from another seed, 11 barriers under 2.8 eV moved by a mean of 7% (37% at worst). Higher ones are usually too high: 11 moved by a mean of 12% (39% at worst), mostly downwards. The RPA, at r²SCAN's structures, differed from 113 full shells' barriers by a mean of 4%, and VASP's r²SCAN from 14 barriers by 1%. In cells four times as large, 9 barriers at charge +1 moved by a mean of 1.4%, and 3 other saddles weren't found again. Real films have rarer and deeper traps, and other defects, than a few small cells do.", "film_alone": {"atoms_in_a_cell": {"As": 42, "Se": 63}, "density_g_per_cm3": 4.47, "r²SCAN_permittivity_at_Γ_as_a_median_of_three_cells": {"static": 10.57, "optical": 7.47}, "gap_at_Γ_eV": {"r²SCAN": 1.52, "r²SCAN+rVV10": 1.5, "PBEsol": 1.23, "HSE06": 2.0, "DD-PBE0": 2.0}, "flaws_summed_over_these_cells": {"As with 4 bonds": 1, "Se with 3 bonds": 2, "Se with 1 bonds": 1}}, "definitions": "A cell's barrier is the highest top on the lowest chain of hops found that takes the guest from its lowest site to a site at least 10 Å away, and counts from the lowest site. The search, in r²SCAN, pulled the guest from the low sites in many directions, ran elastic bands between some of them, converged the saddles that mattered, and relaxed to both sides of each. The other methods were run only at the first site and r²SCAN's one or two highest tops, so they can miss their own highest. It's that atom's own barrier, with no field and no other defect. The charge is the whole cell's, and the barrier has no correction for its images. The film's strain energy is that of its atoms as they stand, with the guest taken away, over the untouched film. Its lasting change compares the last site with the first, each emptied and relaxed. Two of the film's atoms count as bonded up to 0.33 Å over their covalent radii's sum, unless both are Si, Ge, B or P and they share two or more N, O or C neighbours. A bond is listed as broken or made only if their distance also changes by over 0.5 Å, and a metal's contacts with metals, Si or Ge aren't listed.", "this_charge's_mean_energy_over_the_stablest_at_mid-gap_eV": {"r²SCAN": 0.0, "HSE06": 0.0}, "mean_barrier_eV": {"r²SCAN": 3.96, "r²SCAN+rVV10": 3.93, "PBEsol": 3.52, "HSE06": 4.54, "DD-PBE0": 4.03}, "methods_spread_percent_of_r²SCAN's": 26, "methods_agree_on_the_cells'_order": true, "rates": {"about": "log₁₀ of the rate a second of such a move, from each method's mean barrier, with an assumed prefactor of 10¹³ a second, no field, and the film and the charge unchanged. An error of 0.2 eV is 1.5 powers of ten at 400 °C.", "100 °C": {"r²SCAN": -40.5, "r²SCAN+rVV10": -40.1, "PBEsol": -34.5, "HSE06": -48.3, "DD-PBE0": -41.4, "r²SCAN's_slowest_and_fastest_cells": [-47.9, -32.9]}, "400 °C": {"r²SCAN": -16.6, "r²SCAN+rVV10": -16.4, "PBEsol": -13.4, "HSE06": -21.0, "DD-PBE0": -17.2, "r²SCAN's_slowest_and_fastest_cells": [-20.8, -12.5]}}, "by_cell": {"cell 1": {"search": "4 paths that a learned potential proposed, 300 pulls (123 of them drawing together atoms of the film that had lost a bond) and 9 bands met 312 sites and 16 converged saddles, in 23,260 force calls, of which the last 8,313 gained little or nothing.", "barrier_eV": {"r²SCAN": 3.4, "r²SCAN+rVV10": 3.36, "PBEsol": 3.06, "HSE06": 3.92, "DD-PBE0": 3.48}, "r²SCAN": {"lowest_site": {"film's_bonds_changed": {"broken": {"As–Se": 6, "Se–Se": 1}, "made": {"As–Se": 3}}, "neighbours_Å": "Se 2.52, Se 2.58, Se 2.59, As 2.64, Se 2.65, Se 2.73, Se 2.75, As 3.12", "guest's_Bader_charge_e": 1.64, "cell's_moment_μB": 0, "lowest_empty_level": {"over_the_film's_valence_edge_eV": 1.14, "share_on_the_guest": 0.21}, "film's_strain_energy_eV": 3.82, "atoms_within_3.6_Å_of_the_guest_xyz": "Se 1.03 -2.13 0.87; Se -2.08 -1.04 -1.12; Se 0.72 2.11 -1.32; As -2.30 -0.47 1.19; Se 1.09 1.20 2.09; Se -1.83 1.90 0.68; Se 0.91 -2.05 -1.58; As 2.73 0.93 -1.20"}, "highest_top": {"distance_from_the_lowest_site_Å": 7.0, "film's_bonds_changed_since_then": {"broken": {"As–Se": 7, "Se–Se": 2}, "made": {"As–Se": 8, "Se–Se": 1}}, "neighbours_Å": "Se 2.52, Se 2.52, Se 2.52, Se 2.59, Se 2.72, As 2.82", "guest's_Bader_charge_e": 1.59, "cell's_moment_μB": 0, "film's_strain_energy_eV": 5.33, "atoms_within_3.6_Å_of_the_guest_xyz": "Se -0.72 -2.32 -0.66; Se 1.63 -1.00 1.64; Se -1.98 0.41 1.51; Se 0.36 2.52 0.51; Se -1.88 0.84 -1.77; As 0.31 0.71 -2.71"}, "hops": [{"top_eV": 3.12, "top_is": "the highest point of a pull or a band, as no saddle converged", "neighbours_at_the_top_Å": "Se 2.50, Se 2.61, Se 2.64, Se 2.67, Se 2.77, Se 2.78, Se 3.33", "next_site_eV": 1.2, "neighbours_there_Å": "Se 2.31, Se 2.57, Se 2.66, Se 2.72, Se 2.72, Se 2.83, Se 2.85", "guest_moves_Å": 3.2, "film's_largest_move_Å": 3.1, "lesser_sites_passed": 4}, {"top_eV": 2.36, "neighbours_at_the_top_Å": "Se 2.29, Se 2.52, Se 2.57, Se 2.75, Se 2.83, Se 2.89", "next_site_eV": 1.29, "neighbours_there_Å": "Se 2.28, Se 2.44, Se 2.52, Se 2.69, Se 2.70, As 3.12", "guest_moves_Å": 2.2, "film's_largest_move_Å": 1.8, "lesser_sites_passed": 4}, {"top_eV": 3.03, "top_is": "the highest point of a pull or a band, as no saddle converged", "neighbours_at_the_top_Å": "Se 2.37, Se 2.56, Se 2.63, Se 2.69, Se 2.72, Se 2.98", "next_site_eV": 1.74, "neighbours_there_Å": "Se 2.31, Se 2.61, Se 2.62, Se 2.68, Se 2.81, Se 2.81, Se 3.42", "guest_moves_Å": 1.0, "film's_largest_move_Å": 1.5}, {"top_eV": 3.4, "top_is": "the highest point of a pull or a band, as no saddle converged", "neighbours_at_the_top_Å": "Se 2.52, Se 2.52, Se 2.52, Se 2.59, Se 2.72, As 2.82", "next_site_eV": 1.16, "neighbours_there_Å": "Se 2.51, Se 2.52, Se 2.59, Se 2.60, Se 2.60, As 2.79, Se 2.83", "guest_moves_Å": 3.4, "film's_largest_move_Å": 3.2, "lesser_sites_passed": 1}, {"top_eV": 3.29, "top_is": "the highest point of a pull or a band, as no saddle converged", "neighbours_at_the_top_Å": "Se 2.46, Se 2.49, Se 2.56, Se 2.58, As 2.72, Se 2.78, As 2.80", "next_site_eV": 1.13, "neighbours_there_Å": "Se 2.48, Se 2.51, Se 2.58, Se 2.61, Se 2.64, As 2.79, Se 2.82", "guest_moves_Å": 0.1, "film's_largest_move_Å": 0.6}, {"top_eV": 2.56, "top_is": "the highest point of a pull or a band, as no saddle converged", "neighbours_at_the_top_Å": "Se 2.31, Se 2.41, Se 2.45, Se 2.49", "next_site_eV": 1.32, "neighbours_there_Å": "Se 2.37, Se 2.40, Se 2.70, Se 2.71, Se 2.71, Se 2.75", "guest_moves_Å": 2.9, "film's_largest_move_Å": 2.7, "lesser_sites_passed": 5}], "film's_bonds_changed_at_the_end": {"broken": {"As–Se": 19, "Se–Se": 3}, "made": {"As–Se": 21, "Se–Se": 2}}}}, "cell 2": {"search": "450 pulls (196 of them drawing together atoms of the film that had lost a bond) and 11 bands met 454 sites and 9 converged saddles, in 32,447 force calls, of which the last 1,560 gained little or nothing.", "barrier_eV": {"r²SCAN": 4.51, "r²SCAN+rVV10": 4.5, "PBEsol": 3.97, "HSE06": 5.16, "DD-PBE0": 4.58}, "r²SCAN": {"lowest_site": {"film's_bonds_changed": {"broken": {"As–Se": 25, "Se–Se": 1}, "made": {"As–Se": 23, "As–As": 1}}, "neighbours_Å": "Se 2.47, Se 2.54, Se 2.54, Se 2.55, Se 2.69, Se 2.78, As 2.94", "guest's_Bader_charge_e": 1.71, "cell's_moment_μB": 0, "lowest_empty_level": {"over_the_film's_valence_edge_eV": 0.9, "share_on_the_guest": 0.44}, "film's_strain_energy_eV": 3.04, "atoms_within_3.6_Å_of_the_guest_xyz": "Se 0.04 2.34 -0.80; Se -2.43 0.08 0.73; Se 1.52 -1.65 -1.20; Se 0.51 -0.99 2.29; Se 2.36 0.87 0.94; Se -1.19 -0.26 -2.50; As -2.22 1.54 -1.16"}, "highest_top": {"distance_from_the_lowest_site_Å": 6.4, "film's_bonds_changed_since_then": {"broken": {"As–Se": 15, "As–As": 1}, "made": {"As–Se": 18}}, "neighbours_Å": "Se 2.42, Se 2.58, Se 2.61, Se 2.64, As 2.68", "guest's_Bader_charge_e": 1.54, "cell's_moment_μB": 0, "film's_strain_energy_eV": 4.45, "atoms_within_3.6_Å_of_the_guest_xyz": "Se -1.39 1.98 0.15; Se 2.23 0.40 1.24; Se -0.45 -0.43 2.54; Se 1.88 -0.93 -1.60; As -1.18 -2.41 0.08; Se -3.14 -1.39 -0.97"}, "hops": [{"top_eV": 2.72, "top_is": "the highest point of a pull or a band, as no saddle converged", "neighbours_at_the_top_Å": "Se 2.39, Se 2.42, Se 2.43, Se 2.47, As 3.01", "next_site_eV": 0.44, "neighbours_there_Å": "Se 2.47, Se 2.53, Se 2.55, Se 2.55, As 2.66, Se 2.70", "guest_moves_Å": 0.5, "film's_largest_move_Å": 1.4, "lesser_sites_passed": 1}, {"top_eV": 3.09, "top_is": "the highest point of a pull or a band, as no saddle converged", "neighbours_at_the_top_Å": "Se 2.47, Se 2.52, Se 2.56, As 2.72, Se 2.91, Se 2.91, Se 3.19", "next_site_eV": 0.98, "neighbours_there_Å": "Se 2.54, As 2.60, Se 2.60, Se 2.69, Se 2.71, As 2.73, Se 2.77, Se 2.77", "guest_moves_Å": 2.3, "film's_largest_move_Å": 2.2, "lesser_sites_passed": 4}, {"top_eV": 2.41, "top_is": "the highest point of a pull or a band, as no saddle converged", "neighbours_at_the_top_Å": "Se 2.31, Se 2.63, Se 2.65, Se 2.71, Se 2.79, As 2.83, Se 2.91", "next_site_eV": 0.88, "neighbours_there_Å": "Se 2.31, Se 2.52, Se 2.61, As 2.64, Se 2.69, Se 2.77", "guest_moves_Å": 1.0, "film's_largest_move_Å": 1.7}, {"top_eV": 3.0, "top_is": "the highest point of a pull or a band, as no saddle converged", "neighbours_at_the_top_Å": "Se 2.57, Se 2.57, Se 2.60, Se 2.60, Se 2.73, Se 2.84, Se 2.86", "next_site_eV": 1.09, "neighbours_there_Å": "Se 2.54, Se 2.58, Se 2.63, Se 2.63, Se 2.72, Se 2.74, Se 2.76", "guest_moves_Å": 2.8, "film's_largest_move_Å": 3.4, "lesser_sites_passed": 9}, {"top_eV": 2.92, "top_is": "the highest point of a pull or a band, as no saddle converged", "neighbours_at_the_top_Å": "Se 2.46, Se 2.59, Se 2.62, Se 2.65, Se 2.79, Se 3.06, Se 3.10", "next_site_eV": 0.55, "neighbours_there_Å": "Se 2.34, Se 2.47, Se 2.54, Se 2.59, Se 2.78", "guest_moves_Å": 1.2, "film's_largest_move_Å": 1.5}, {"top_eV": 4.51, "top_is": "the highest point of a pull or a band, as no saddle converged", "neighbours_at_the_top_Å": "Se 2.42, Se 2.58, Se 2.61, Se 2.64, As 2.68", "next_site_eV": 1.37, "neighbours_there_Å": "Se 2.33, Se 2.49, Se 2.59, As 2.61, Se 2.74, Se 2.92", "guest_moves_Å": 7.1, "film's_largest_move_Å": 4.8, "lesser_sites_passed": 9}], "film's_bonds_changed_at_the_end": {"broken": {"As–Se": 20, "As–As": 1}, "made": {"As–Se": 21}}, "lasting_change_in_the_film_eV": 0.25}}}, "doubts": ["Some of these results are doubtful; see the notes after them."], "notes_on_the_results": {"doubts": ["At the highest top in cell 1, the state in HSE06 has opposite spins on different atoms, but the structure was found without spin.", "At the highest top in cell 1, the program questions the state or energy in HSE06 and DD-PBE0 (gap_may_close).", "The highest top in cell 1 is the highest point of a pull or a band, as no saddle converged, so it's rough.", "At the lowest site in cell 1, the guest binds to or undoes a flaw of the cell's own (Se with 3 bonds), which may hold some of the charge, and may be rarer in a real film.", "At the highest top in cell 2, in r²SCAN, r²SCAN+rVV10, PBEsol, HSE06 and DD-PBE0, a hole lies in the film, or in a new bond between its anions.", "At the highest top in cell 2, the program questions the state or energy in HSE06 (gap_may_close).", "The highest top in cell 2 is the highest point of a pull or a band, as no saddle converged, so it's rough.", "At the lowest site in cell 2, the guest binds to or undoes a flaw of the cell's own (Se with 1 bonds, Se with 3 bonds), which may hold some of the charge, and may be rarer in a real film.", "The search in cell 2 was still finding lower chains or sites near its end."]}, "run_times": ["further relaxations at one charge, in r²SCAN at the searches' cutoff, in our DFT code, 2 runs (106 atoms): 157 to 187 s each on one H100.", "a stretch of the search for hops, in r²SCAN at the searches' cutoff, in our DFT code, 4 runs (106 atoms): 342 to 3,241 s each on one H100.", "searches for saddles and their ends with a learned potential, and not DFT, 4 runs (106 atoms): 264 to 377 s each on one shared H100.", "saddles from proposed paths, in r²SCAN at the searches' cutoff, in our DFT code (106 atoms): 218 s on one H100.", "single points in r²SCAN, with the search for lower states, in our DFT code, 8 runs (105 to 106 atoms): 362 to 4,652 s each on 8 vCPUs (AMD EPYC, AMD EPYC 9755).", "single points in r²SCAN, then r²SCAN+rVV10, then PBEsol, with the search for lower states, in our DFT code, 5 runs (106 atoms): 556 to 1,950 s each on 8 vCPUs (AMD EPYC 9755).", "single points in HSE06, then DD-PBE0, with the search for lower states, in our DFT code, 5 runs (106 atoms): 50 to 122 s each on one H100.", "relaxations of the film with the guest taken out, in r²SCAN at the searches' cutoff, in our DFT code, 2 runs (105 atoms): 982 to 1,527 s each on 4 vCPUs (AMD EPYC 9755)."]}